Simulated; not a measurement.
{"material": "amorphous SiO₂/largely crystalline HfO₂ with an oxide layer of 50% Ca and 50% Po", "family": "dipole layers between amorphous silica and largely crystalline hafnia", "design": {"dopant": "Ca", "codopant": "Po", "share": 50}, "added_cations_1e14_per_cm2": {"Ca": 3.63, "Po": 3.63}, "method": "Learned potentials made this structure. NEP89 quenched the two films, and PET-MAD relaxed them, and then, with every mass set to 25 u, melted the middle of the stack at 5000 K, held it at 3200 K for 4.5 ps, cooled it to 1400 K in 9 ps and then to 100 K, and relaxed it. r²SCAN at 500 eV (PAW, Γ point, dipole correction) then relaxed it for up to 12 steps, towards 0.12 eV/Å. Atoms tagged 0 stayed where the potentials put them, and those tagged 2 moved as one body. The undoped stacks' and crystalline oxides' values were calculated beforehand in the DFT code, with the same PAW files. A threshold shift is the vacuum step of a blank, which is the same stack with a layer of HfO₂, less this stack's.", "check_against_measurements": "This method missed its check: for six elements, differences between mean shifts were 0.32 V off, where 0.25 was allowed and predicting no change gives 0.44. That supports a large change's direction, and not its size. The other quantities are unchecked. No measured shift was compared for Ca. No measured shift was compared for Po.", "limits": "There is no silicon channel, gate metal or fixed charge, and the layer was put at the interface by hand. The potentials have no explicit long-range electrostatics. PET-MAD's energies favour large dipoles more than r²SCAN's do, so it probably exaggerates differences between layers. The slab's free faces can set its gap. The melt's height is fixed by an assumed volume for each oxide, which the added thickness mostly repeats.", "note": "This is one small glass. Its step scatters from glass to glass by 0.6 to 1.2 V, depending on the layer, so only the mean of many is a prediction. A state's shares are as the DFT code divides it among the atoms, and another division would give other shares.", "zero_of_the_shifts": "The blank only adds HfO₂ to HfO₂, which should shift nothing, yet its vacuum step lies 0.26 ± 0.05 V from that of the stack with no layer, for an unknown cause. So the zero of these shifts is unsure by about that much, and those from the blank were mostly more negative than the measured ones.", "threshold_shift_of_all_cells_V": {"mean": -0.968, "standard_error": 0.074, "cells": 127, "mean_from_the_stack_with_no_layer": -0.707}, "r2SCAN": {"vacuum_step_hafnia_less_silica_eV": -0.905, "slab_gap_eV": 3.373, "highest_filled_state_shares": {"Si": 0.0, "O": 0.94, "Hf": 0.03, "Po": 0.0, "Ca": 0.03}, "lowest_empty_state_shares": {"Si": 0.03, "O": 0.47, "Hf": 0.01, "Po": 0.46, "Ca": 0.03}, "threshold_shift_V": -1.07, "largest_force_left_eV_per_angstrom": 0.333, "dopants": {"Ca": {"effective_coordination_number": 5.23, "oxygen_bond_angstrom": 2.395, "share_of_its_oxygens_on_Si": 0.39, "share_of_its_oxygens_on_Hf": 0.44}, "Po": {"effective_coordination_number": 3.99, "oxygen_bond_angstrom": 2.097, "share_of_its_oxygens_on_Si": 0.5, "share_of_its_oxygens_on_Hf": 0.31}}, "Si_O_Si_bridges": 43, "oxygens_on_one_Si": 10, "O_O_bonds": 0}, "structure_from_the_learned_potentials": {"cell_angstrom": [10.5, 10.5, 29.0], "elements": "Si Si O O O Si O Si Si O O Si O O Si O O O O O O Si O O Si Si Si Si O O O Si O O O O Si O Si O O O O O Si O O O Si O O Si O Si O O Si O O O Si O Si O O O O O Si O Si O O O O Hf O Hf O Hf O O Hf O Hf Hf O O Hf O O O Hf O Hf O Hf O O O Hf O Hf O Hf Hf O Hf O O O O O O O O O O O O Hf O O O O Hf Hf O O Hf O O O Hf Hf Hf O Hf O O Hf O O O Po O O O O O O Ca Ca Po Ca O O O O O Po O Po Ca", "tags": "01101100010001111011011010111101100111011111110010010011101000001100010021211111222212222112121221111122111221211121212122121212122221222111221111111111111111111111", "positions_angstrom": [[5.265, 9.789, 6.166], [7.528, 5.799, 9.225], [1.094, 6.146, 13.793], [4.364, 3.748, 6.571], [8.551, 5.204, 10.326], [1.308, 4.975, 12.716], [2.082, 4.79, 7.222], [4.171, 7.804, 8.18], [0.012, 1.104, 6.893], [3.317, 9.525, 11.931], [4.382, 6.175, 7.899], [0.307, 8.926, 5.902], [2.952, 1.602, 7.376], [7.954, 1.437, 12.263], [10.133, 9.054, 10.81], [5.406, 0.743, 11.945], [10.169, 1.79, 14.964], [5.263, 8.869, 7.544], [9.486, 2.73, 10.449], [9.437, 0.01, 10.604], [6.665, 4.502, 8.692], [2.775, 9.409, 10.387], [1.789, 2.916, 9.133], [0.81, 10.486, 6.005], [9.303, 1.423, 11.377], [8.231, 9.89, 6.139], [4.288, 9.119, 15.414], [6.379, 7.109, 11.683], [5.27, 5.988, 12.098], [0.104, 1.405, 12.339], [0.596, 0.721, 8.392], [6.373, 2.039, 12.233], [1.048, 3.592, 13.544], [3.448, 6.298, 5.531], [4.139, 8.991, 5.24], [7.712, 6.994, 12.563], [4.849, 9.826, 12.465], [6.576, 2.849, 10.812], [2.056, 1.378, 8.71], [1.231, 8.976, 10.474], [9.375, 8.129, 9.728], [4.499, 6.803, 17.618], [6.615, 6.877, 10.063], [6.453, 2.246, 13.935], [9.872, 4.299, 10.248], [5.529, 9.094, 16.408], [1.498, 8.148, 5.111], [10.365, 4.466, 8.698], [0.68, 2.04, 13.675], [6.758, 9.815, 5.48], [2.825, 8.132, 7.321], [5.762, 3.493, 9.576], [8.307, 6.558, 7.991], [2.994, 7.885, 5.714], [3.751, 8.298, 9.678], [2.848, 0.394, 9.72], [4.363, 4.695, 11.763], [8.932, 0.849, 6.53], [10.304, 8.966, 15.002], [9.318, 9.075, 5.213], [3.603, 5.219, 6.791], [0.397, 2.699, 6.783], [4.455, 2.186, 7.178], [5.073, 0.924, 6.341], [4.488, 4.303, 10.193], [0.394, 4.871, 11.37], [5.297, 2.321, 8.577], [10.45, 8.149, 7.32], [1.056, 3.74, 7.892], [5.773, 8.611, 11.951], [9.045, 8.014, 8.15], [8.076, 9.159, 7.572], [2.077, 5.638, 23.829], [10.076, 8.546, 12.355], [9.072, 5.638, 23.826], [9.034, 8.456, 18.666], [1.878, 7.166, 16.546], [3.889, 5.805, 19.702], [3.978, 7.594, 14.778], [7.417, 0.693, 19.752], [9.066, 2.829, 23.885], [2.071, 0.388, 23.835], [0.324, 1.68, 23.463], [0.327, 0.426, 21.88], [9.105, 3.35, 18.444], [9.079, 9.517, 22.366], [9.077, 0.39, 23.837], [0.323, 3.153, 22.077], [3.824, 6.928, 23.462], [7.437, 9.772, 18.272], [3.755, 9.368, 18.459], [5.574, 8.078, 23.889], [7.267, 5.935, 19.787], [5.57, 0.388, 23.822], [1.918, 8.471, 18.139], [7.332, 0.421, 21.879], [2.075, 4.266, 22.358], [9.012, 7.075, 20.13], [9.139, 1.817, 20.011], [9.109, 4.571, 20.128], [5.57, 3.074, 18.504], [5.627, 9.754, 20.16], [9.07, 4.264, 22.36], [7.31, 5.674, 21.88], [0.338, 5.904, 19.724], [3.796, 0.469, 19.771], [5.663, 1.73, 19.981], [5.567, 4.268, 22.362], [2.077, 2.83, 23.886], [8.64, 6.788, 15.172], [2.074, 8.08, 23.888], [1.966, 1.15, 14.157], [1.99, 9.758, 20.202], [2.024, 1.774, 20.009], [7.329, 8.399, 22.077], [3.791, 4.418, 18.17], [5.57, 5.636, 23.84], [9.12, 9.767, 20.242], [3.812, 0.419, 21.874], [0.007, 7.185, 18.123], [5.575, 9.51, 22.358], [5.567, 2.828, 23.886], [2.194, 7.015, 19.515], [3.826, 8.395, 22.069], [2.184, 2.777, 16.417], [3.819, 1.679, 23.456], [2.116, 3.158, 18.536], [3.822, 3.142, 22.061], [5.486, 4.483, 20.22], [7.324, 6.928, 23.464], [0.327, 8.399, 22.067], [0.329, 5.676, 21.875], [7.317, 3.148, 22.067], [0.328, 0.635, 19.775], [0.327, 6.932, 23.458], [2.076, 9.516, 22.36], [3.829, 5.672, 21.878], [5.703, 8.566, 18.383], [0.277, 1.973, 18.088], [2.833, 9.621, 15.966], [7.32, 1.682, 23.458], [9.08, 8.078, 23.889], [2.116, 4.552, 20.214], [7.496, 2.019, 18.13], [3.504, 6.016, 16.04], [3.826, 1.866, 18.307], [5.522, 7.059, 19.879], [7.408, 7.23, 18.093], [5.8, 2.766, 16.455], [0.47, 4.543, 18.23], [7.151, 4.544, 18.359], [7.16, 5.545, 16.29], [10.482, 5.761, 16.018], [8.615, 8.415, 13.984], [1.586, 8.397, 13.853], [8.888, 3.99, 16.503], [4.724, 9.952, 14.075], [2.855, 5.011, 12.209], [0.292, 9.726, 18.191], [5.239, 4.916, 14.999], [1.288, 0.958, 16.158], [4.865, 3.339, 12.553], [4.661, 2.96, 14.772], [7.922, 2.088, 15.754]]}, "structure_after_r2SCAN": {"cell_angstrom": [10.5, 10.5, 29.0], "elements": "Si Si O O O Si O Si Si O O Si O O Si O O O O O O Si O O Si Si Si Si O O O Si O O O O Si O Si O O O O O Si O O O Si O O Si O Si O O Si O O O Si O Si O O O O O Si O Si O O O O Hf O Hf O Hf O O Hf O Hf Hf O O Hf O O O Hf O Hf O Hf O O O Hf O Hf O Hf Hf O Hf O O O O O O O O O O O O Hf O O O O Hf Hf O O Hf O O O Hf Hf Hf O Hf O O Hf O O O Po O O O O O O Ca Ca Po Ca O O O O O Po O Po Ca", "tags": "01101100010001111011011010111101100111011111110010010011101000001100010021211111222212222112121221111122111221211121212122121212122221222111221111111111111111111111", "positions_angstrom": [[5.265, 9.789, 6.166], [7.54, 5.786, 9.217], [1.021, 6.012, 13.764], [4.364, 3.748, 6.571], [8.558, 5.19, 10.321], [1.307, 4.845, 12.698], [2.082, 4.79, 7.222], [4.171, 7.804, 8.18], [0.012, 1.104, 6.893], [3.371, 9.499, 11.915], [4.382, 6.175, 7.899], [0.307, 8.926, 5.902], [2.952, 1.602, 7.376], [7.994, 1.376, 12.167], [10.153, 8.983, 10.817], [5.459, 0.672, 11.774], [10.16, 1.655, 14.765], [5.263, 8.869, 7.544], [9.336, 2.646, 10.212], [9.49, -0.058, 10.597], [6.665, 4.502, 8.692], [2.787, 9.396, 10.39], [1.79, 2.914, 9.133], [0.81, 10.486, 6.005], [9.316, 1.403, 11.245], [8.231, 9.89, 6.139], [4.361, 9.026, 15.234], [6.387, 7.021, 11.686], [5.273, 5.905, 12.087], [0.151, 1.626, 12.119], [0.596, 0.721, 8.392], [6.433, 1.932, 12.119], [1.336, 3.458, 13.586], [3.448, 6.298, 5.531], [4.139, 8.991, 5.24], [7.684, 6.892, 12.617], [4.926, 9.776, 12.374], [6.559, 2.903, 10.82], [2.056, 1.378, 8.71], [1.26, 8.927, 10.52], [9.398, 8.081, 9.722], [4.67, 6.432, 17.327], [6.626, 6.841, 10.064], [6.425, 2.195, 13.781], [9.817, 4.205, 10.208], [5.547, 8.87, 16.281], [1.498, 8.148, 5.111], [10.365, 4.466, 8.698], [0.735, 1.945, 13.561], [6.758, 9.815, 5.48], [2.825, 8.132, 7.321], [5.744, 3.508, 9.563], [8.307, 6.558, 7.991], [2.994, 7.885, 5.714], [3.754, 8.288, 9.672], [2.833, 0.378, 9.721], [4.299, 4.66, 11.726], [8.932, 0.849, 6.53], [10.351, 8.992, 14.938], [9.318, 9.075, 5.213], [3.603, 5.219, 6.791], [0.397, 2.699, 6.783], [4.455, 2.186, 7.178], [5.073, 0.924, 6.341], [4.456, 4.304, 10.145], [0.293, 4.594, 11.444], [5.297, 2.321, 8.577], [10.45, 8.149, 7.32], [1.056, 3.74, 7.892], [5.817, 8.54, 11.887], [9.045, 8.014, 8.15], [8.076, 9.159, 7.572], [2.1, 5.187, 23.69], [10.061, 8.44, 12.344], [9.095, 5.187, 23.687], [9.051, 8.042, 18.552], [1.979, 7.087, 16.432], [3.912, 5.342, 19.602], [3.991, 7.53, 14.547], [7.437, 0.277, 19.609], [9.088, 2.377, 23.746], [2.094, -0.064, 23.696], [0.346, 1.228, 23.324], [0.35, -0.025, 21.741], [9.136, 2.952, 18.287], [9.102, 9.066, 22.227], [9.1, -0.062, 23.698], [0.346, 2.701, 21.938], [3.847, 6.476, 23.322], [7.466, 9.358, 18.141], [3.751, 8.986, 18.278], [5.597, 7.626, 23.75], [7.281, 5.537, 19.666], [5.593, -0.064, 23.683], [1.896, 8.097, 18.223], [7.355, -0.031, 21.74], [2.098, 3.814, 22.219], [9.03, 6.646, 20.002], [9.133, 1.412, 19.887], [9.159, 4.135, 19.982], [5.608, 2.685, 18.361], [5.636, 9.32, 20.001], [9.093, 3.812, 22.221], [7.333, 5.223, 21.74], [0.369, 5.444, 19.609], [3.85, 0.077, 19.616], [5.693, 1.307, 19.836], [5.59, 3.816, 22.223], [2.1, 2.379, 23.747], [8.73, 6.681, 15.215], [2.097, 7.629, 23.748], [1.891, 0.856, 13.937], [1.993, 9.308, 20.068], [2.067, 1.319, 19.804], [7.352, 7.947, 21.938], [3.824, 4.025, 18.038], [5.593, 5.184, 23.701], [9.133, 9.349, 20.113], [3.835, -0.033, 21.735], [0.078, 6.786, 18.048], [5.598, 9.058, 22.219], [5.59, 2.377, 23.747], [2.239, 6.555, 19.448], [3.848, 7.943, 21.93], [2.215, 2.31, 16.278], [3.842, 1.227, 23.316], [2.159, 2.73, 18.336], [3.844, 2.691, 21.922], [5.514, 4.039, 20.088], [7.347, 6.476, 23.324], [0.35, 7.947, 21.928], [0.352, 5.224, 21.735], [7.34, 2.697, 21.928], [0.317, 0.256, 19.638], [0.35, 6.48, 23.318], [2.099, 9.065, 22.221], [3.852, 5.22, 21.739], [5.718, 8.171, 18.212], [0.268, 1.587, 17.954], [2.909, 9.6, 15.66], [7.343, 1.23, 23.318], [9.102, 7.627, 23.75], [2.125, 4.083, 20.078], [7.524, 1.62, 17.956], [3.522, 5.939, 15.77], [3.903, 1.458, 18.144], [5.513, 6.625, 19.706], [7.43, 6.834, 17.974], [5.85, 2.566, 16.288], [0.523, 4.158, 18.058], [7.181, 4.159, 18.242], [7.157, 5.249, 16.202], [10.535, 5.472, 15.984], [8.651, 8.262, 14.016], [1.598, 8.263, 13.769], [8.902, 3.715, 16.377], [4.94, 9.926, 13.986], [2.791, 5.108, 12.079], [0.28, 9.356, 18.082], [5.203, 4.708, 14.886], [1.221, 0.551, 15.918], [4.653, 3.274, 12.508], [4.644, 2.79, 14.656], [7.949, 1.85, 15.546]]}, "run_times": ["melt and quench of 2 cells with the learned potential PET-MAD, 64 runs (164 atoms): 1,978 to 8,835 s each on 4 vCPUs (AMD EPYC, Intel Xeon).", "r²SCAN relaxation, 127 runs (164 atoms): 495 to 2,556 s each on 16 vCPUs (AMD EPYC, Intel Xeon).", "HSE06 single point, 4 runs (164 atoms): 1,406 to 2,789 s each on 16 vCPUs (Intel Xeon)."]}